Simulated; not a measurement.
{"material": "amorphous Zr₀.₉Sr₀.₁O₁.₉ on monolayer MoTe₂", "family": "amorphous insulators on monolayer channels", "design": {"channel": "MoTe2", "host": "Zr", "guest": "Sr", "share": 0.1, "nitrogen": 0}, "what": "one cell of amorphous Zr₀.₉Sr₀.₁O₁.₉", "formula": "Sr3Zr31O65", "method": "Quenched from the melt with the learned potential PET-MAD, which also gave the vibrations, and relaxed with its cell in r²SCAN (our DFT code). The gap with vibrations is from one snapshot, so its difference from the gap at rest is noisy. A gap is at Γ. It passes over one filled level for every 20 anions, and up to as many empty ones that are spread over fewer than ten atoms. The optical permittivity is from r²SCAN in VASP.", "check_against_measurements": {"summary": "This method failed its check, against 20 barriers for holes by photoemission on MoS₂ and WS₂ of one or more layers. A change of insulator was 1.31 eV off (root mean square), where 0.5 was allowed and predicting no change gives 1.28. The values were 1.0 eV off, and the worst, one each of TiO₂ and ZnO, 2.5 eV. Three changes of channel on silica were 0.95 eV off, against 0.57. Six conduction edges by internal photoemission were from 0.4 eV too low to 1.4 eV too high. These figures are from before hydrogen was tethered to the anions in the melt. The channel's gap, which the barrier for electrons subtracts, is unchecked, as are the density, the permittivity and the bonds.", "properties": {}}, "caveats": ["By our own rule, a cell is partly crystallised if its cations' strongest Bragg peak is over half a perfect crystal's. Glassy ones have 0.15 to 0.4 of it, and some lie between.", "The hybrid's gaps of these glasses can miss those of real films by about 2 eV either way. Silica's is 9.9 eV against a measured 8.9 (Afanas'ev and Stesmans, 2000)."], "quench_ps": 14.1, "partly_crystallised": false, "density_g_cm3": 5.116, "optical_permittivity_zz": 4.235, "gap_ev": {"r2scan": 4.509, "hse06": 5.457, "dielectric_dependent_pbe0": 6.093, "dielectric_dependent_pbe0_with_vibrations": 5.636}, "cations": {"Sr": {"anions_around": 7.667, "median_bond_angstrom": 2.65}, "Zr": {"anions_around": 6.419, "median_bond_angstrom": 2.124}}, "largest_force_left_ev_angstrom": 0.054, "structure_from_learned_potential": {"lattice_angstrom": [[11.024, 0.0, 0.0], [0.0, 11.024, 0.0], [0.0, 0.0, 11.024]], "sites_fractional": [["Sr", 0.0031, 0.9094, 0.078], ["O", 0.8248, 0.8607, 0.3925], ["O", 0.0012, 0.0424, 0.6785], ["O", 0.9436, 0.0818, 0.9395], ["Zr", 0.2552, 0.6351, 0.0651], ["Zr", 0.8558, 0.0742, 0.7843], ["Zr", 0.5215, 0.7594, 0.4861], ["Zr", 0.4578, 0.3365, 0.9859], ["O", 0.6764, 0.639, 0.5459], ["O", 0.8898, 0.3241, 0.3208], ["O", 0.6868, 0.2031, 0.3437], ["Zr", 0.0419, 0.5458, 0.5511], ["O", 0.9141, 0.588, 0.7036], ["O", 0.7025, 0.6807, 0.8461], ["O", 0.4955, 0.5581, 0.7593], ["Zr", 0.7982, 0.7035, 0.3017], ["Zr", 0.9656, 0.949, 0.5136], ["O", 0.4371, 0.7269, 0.1096], ["Zr", 0.5207, 0.6554, 0.9087], ["O", 0.844, 0.7751, 0.1452], ["O", 0.5219, 0.5072, 0.3775], ["O", 0.3321, 0.9643, 0.3235], ["O", 0.8131, 0.0663, 0.4981], ["O", 0.8822, 0.0683, 0.2264], ["Zr", 0.8223, 0.2506, 0.4883], ["Zr", 0.8612, 0.4133, 0.749], ["O", 0.5936, 0.8218, 0.6469], ["O", 0.7664, 0.9176, 0.7532], ["Zr", 0.0587, 0.7452, 0.7747], ["Zr", 0.3017, 0.1113, 0.2045], ["Sr", 0.2803, 0.4886, 0.7715], ["O", 0.557, 0.3824, 0.1817], ["O", 0.1251, 0.6028, 0.9084], ["O", 0.6624, 0.0982, 0.8419], ["Zr", 0.3324, 0.877, 0.9437], ["Zr", 0.4759, 0.8715, 0.2223], ["O", 0.928, 0.6036, 0.3978], ["Zr", 0.5684, 0.9583, 0.768], ["O", 0.3748, 0.8848, 0.5484], ["O", 0.7999, 0.2293, 0.6919], ["Zr", 0.0156, 0.1852, 0.2633], ["O", 0.6348, 0.6068, 0.0537], ["O", 0.0911, 0.5555, 0.1399], ["O", 0.3301, 0.5409, 0.2227], ["O", 0.2703, 0.1211, 0.5596], ["Zr", 0.0949, 0.1982, 0.9555], ["Zr", 0.8076, 0.6571, 0.0032], ["O", 0.1229, 0.4428, 0.3949], ["O", 0.6191, 0.3327, 0.5302], ["O", 0.5626, 0.9332, 0.4079], ["O", 0.6299, 0.9579, 0.1853], ["O", 0.522, 0.8453, 0.9069], ["Zr", 0.1859, 0.2784, 0.4929], ["O", 0.9325, 0.7984, 0.6243], ["O", 0.3845, 0.7402, 0.3541], ["Zr", 0.567, 0.504, 0.5972], ["Zr", 0.436, 0.049, 0.4913], ["O", 0.6825, 0.4286, 0.733], ["O", 0.3344, 0.6997, 0.8971], ["O", 0.4193, 0.5143, 0.0068], ["O", 0.3759, 0.9819, 0.7918], ["O", 0.001, 0.321, 0.1221], ["O", 0.14, 0.8819, 0.5895], ["O", 0.4358, 0.1661, 0.3442], ["O", 0.0769, 0.9308, 0.3682], ["O", 0.149, 0.6339, 0.668], ["Zr", 0.226, 0.8394, 0.4301], ["O", 0.2034, 0.8012, 0.0788], ["Zr", 0.7689, 0.7413, 0.689], ["Sr", 0.7624, 0.3187, 0.1127], ["O", 0.1401, 0.3979, 0.6214], ["Zr", 0.9834, 0.4794, 0.2706], ["O", 0.0127, 0.1861, 0.4572], ["Zr", 0.6052, 0.2521, 0.7563], ["O", 0.1301, 0.0994, 0.1175], ["O", 0.8655, 0.4965, 0.9385], ["O", 0.3828, 0.9734, 0.0943], ["Zr", 0.3124, 0.5465, 0.4042], ["O", 0.9258, 0.7631, 0.9023], ["O", 0.3772, 0.2191, 0.089], ["Zr", 0.2115, 0.0109, 0.706], ["O", 0.4371, 0.3062, 0.8034], ["O", 0.1954, 0.3618, 0.9585], ["O", 0.3539, 0.3689, 0.4619], ["O", 0.1896, 0.1425, 0.8238], ["O", 0.1706, 0.6635, 0.4359], ["O", 0.9785, 0.3162, 0.8587], ["O", 0.9019, 0.4024, 0.5656], ["Zr", 0.5169, 0.5692, 0.1961], ["O", 0.6285, 0.3053, 0.9413], ["O", 0.4169, 0.614, 0.5511], ["Zr", 0.533, 0.3182, 0.36], ["O", 0.5372, 0.1011, 0.6363], ["O", 0.6124, 0.7146, 0.299], ["Zr", 0.0441, 0.4591, 0.9838], ["O", 0.1937, 0.2175, 0.3115], ["O", 0.829, 0.5432, 0.1856], ["Zr", 0.7314, 0.0155, 0.3211], ["O", 0.1625, 0.8833, 0.8443]]}, "structure_after_r2scan": {"lattice_angstrom": [[10.919, -0.017, -0.088], [-0.017, 11.31, 0.014], [-0.088, 0.014, 10.858]], "sites_fractional": [["Sr", 0.0009, 0.9124, 0.0825], ["O", 0.8197, 0.8603, 0.3994], ["O", 0.006, 0.0412, 0.6757], ["O", 0.9454, 0.0878, 0.9348], ["Zr", 0.2552, 0.6373, 0.0642], ["Zr", 0.8551, 0.0759, 0.778], ["Zr", 0.5194, 0.7607, 0.4916], ["Zr", 0.4355, 0.3381, 0.9745], ["O", 0.677, 0.6445, 0.552], ["O", 0.8852, 0.326, 0.3127], ["O", 0.6842, 0.1994, 0.3571], ["Zr", 0.0418, 0.5442, 0.5517], ["O", 0.9181, 0.5855, 0.7043], ["O", 0.7059, 0.6849, 0.8548], ["O", 0.5033, 0.5661, 0.7609], ["Zr", 0.7995, 0.7045, 0.3094], ["Zr", 0.9656, 0.9389, 0.5137], ["O", 0.441, 0.7244, 0.1083], ["Zr", 0.5224, 0.6595, 0.9135], ["O", 0.8472, 0.7721, 0.1506], ["O", 0.5263, 0.5046, 0.384], ["O", 0.3289, 0.9618, 0.3228], ["O", 0.8207, 0.0642, 0.5042], ["O", 0.8825, 0.0696, 0.2347], ["Zr", 0.8293, 0.2468, 0.4887], ["Zr", 0.8625, 0.4147, 0.7471], ["O", 0.5957, 0.8277, 0.6501], ["O", 0.7685, 0.9192, 0.7625], ["Zr", 0.0625, 0.7406, 0.7793], ["Zr", 0.3029, 0.1086, 0.2032], ["Sr", 0.288, 0.5034, 0.7644], ["O", 0.5516, 0.3829, 0.1863], ["O", 0.1307, 0.5984, 0.9065], ["O", 0.6642, 0.1041, 0.8375], ["Zr", 0.3332, 0.8757, 0.9427], ["Zr", 0.4775, 0.8679, 0.2233], ["O", 0.9294, 0.6022, 0.3997], ["Zr", 0.5698, 0.9625, 0.7732], ["O", 0.3739, 0.8819, 0.5486], ["O", 0.801, 0.2325, 0.6884], ["Zr", 0.0139, 0.1918, 0.2586], ["O", 0.6366, 0.5975, 0.0554], ["O", 0.0888, 0.5531, 0.137], ["O", 0.331, 0.5434, 0.2218], ["O", 0.2686, 0.1202, 0.5588], ["Zr", 0.099, 0.1989, 0.9538], ["Zr", 0.8139, 0.6518, 0.0106], ["O", 0.1233, 0.4423, 0.3913], ["O", 0.6039, 0.3329, 0.5418], ["O", 0.5621, 0.9303, 0.409], ["O", 0.6323, 0.9529, 0.187], ["O", 0.5242, 0.8459, 0.9091], ["Zr", 0.189, 0.2788, 0.4934], ["O", 0.9328, 0.7984, 0.6327], ["O", 0.384, 0.7408, 0.3533], ["Zr", 0.5702, 0.507, 0.5987], ["Zr", 0.4321, 0.0443, 0.4893], ["O", 0.6834, 0.4276, 0.7371], ["O", 0.3342, 0.7036, 0.8938], ["O", 0.4146, 0.5156, 0.0017], ["O", 0.3762, 0.9818, 0.7927], ["O", 0.006, 0.3233, 0.1178], ["O", 0.1408, 0.8808, 0.5854], ["O", 0.4356, 0.1628, 0.3429], ["O", 0.0711, 0.9171, 0.3622], ["O", 0.1504, 0.6383, 0.6641], ["Zr", 0.2242, 0.8338, 0.4259], ["O", 0.2029, 0.7989, 0.0797], ["Zr", 0.7677, 0.7464, 0.6967], ["Sr", 0.7539, 0.3399, 0.0992], ["O", 0.147, 0.4025, 0.6193], ["Zr", 0.9812, 0.4784, 0.2693], ["O", 0.0128, 0.1974, 0.4553], ["Zr", 0.5986, 0.2548, 0.7487], ["O", 0.1271, 0.1004, 0.1173], ["O", 0.8689, 0.4923, 0.9428], ["O", 0.3836, 0.9706, 0.0951], ["Zr", 0.3102, 0.5452, 0.4037], ["O", 0.9316, 0.7549, 0.9084], ["O", 0.3713, 0.2134, 0.0808], ["Zr", 0.2074, 0.0104, 0.7048], ["O", 0.4291, 0.3148, 0.785], ["O", 0.2077, 0.3604, 0.9535], ["O", 0.3519, 0.3672, 0.4517], ["O", 0.1937, 0.1393, 0.8255], ["O", 0.1707, 0.6602, 0.4319], ["O", 0.9863, 0.3195, 0.8537], ["O", 0.9004, 0.4036, 0.5622], ["Zr", 0.5193, 0.5663, 0.1998], ["O", 0.6089, 0.3034, 0.9374], ["O", 0.4151, 0.6119, 0.5521], ["Zr", 0.5284, 0.3169, 0.3645], ["O", 0.5351, 0.0982, 0.6341], ["O", 0.6121, 0.7116, 0.303], ["Zr", 0.0531, 0.4542, 0.9789], ["O", 0.1937, 0.2143, 0.3109], ["O", 0.8244, 0.5469, 0.19], ["Zr", 0.7296, 0.0172, 0.3268], ["O", 0.1613, 0.8833, 0.8426]]}, "run_times": ["r²SCAN and HSE06 on the channel in our DFT code, 2 runs (3 to 12 atoms): 17 to 235 s each on 16 vCPUs (AMD EPYC, Intel Xeon).", "melt, quench and vibrations of the glass with PET-MAD, 6 runs (99 atoms): 1,407 to 3,397 s each on 4 vCPUs (AMD EPYC).", "r²SCAN relaxation of the glass in our DFT code, 6 runs (99 atoms): 95 to 653 s each on 16 vCPUs (AMD EPYC, Intel Xeon).", "levels of the glass in our DFT code, once with HSE06 and twice with dielectric-dependent PBE0, 6 runs (99 atoms): 239 to 383 s each on 16 vCPUs (AMD EPYC, Intel Xeon).", "melt and quench of the film with PET-MAD, 16 runs (148 atoms): 1,326 to 3,164 s each on 4 vCPUs (AMD EPYC, Intel Xeon).", "relaxation of the sheet on the film with PET-MAD and D3, 16 runs (184 atoms): 489 to 826 s each on 4 vCPUs (AMD EPYC).", "r²SCAN+rVV10 relaxation of the stack in our DFT code, 16 runs (184 atoms): 128 to 544 s each on 16 vCPUs (AMD EPYC, Intel Xeon)."]}